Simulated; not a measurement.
{"reaction": "AlMe2(O2CH) → AlHMe2 + CO2", "what": "β-Hydride elimination from O2CH in (formato)dimethylaluminium, in the gas", "ligands": {"Me": "methyl", "O2CH": "formato"}, "about": "Each species is calculated as one uncharged molecule in vacuum, in its lowest form found, whatever its form in a real solid, liquid or vapour. Molecules are chosen to fill series, and some have never been made.", "series": ["β-Hydride elimination from O2CH in MMe2(O2CH), in the gas", "β-Hydride elimination from X in AlMe2X, in the gas"], "method": {"program": "The DFT code, in Gaussian basis sets, with all electrons and scalar relativity (X2C).", "structures": "Shapes, conformers and spins were searched with the learned potential OrbMol-v2. The lowest few of each spin were then relaxed in PBE0-D3(BJ), which also gave the harmonic vibrations. That used x2c-TZVPPall on C and H, and the energies' basis on other atoms.", "energies": "Single points on those structures, each with a search for lower electronic states, in x2c-TZVPPall (quadruple zeta from K on) with added diffuse functions, and with no counterpoise correction. Open shells are unrestricted, and so is a singlet where that lowers it. Each species has the spin that is lowest in ωB97M-V, which is the main method. ωB97M(2) is a double hybrid.", "CCSD(T)": "On restricted Hartree–Fock orbitals, in x2c-TZVPPall, plus MP2's change on going to x2c-QZVPPall with added diffuse functions. Hf to Hg instead have cc-pwCVTZ-PP and cc-pwCVQZ-PP, with core potentials. The valence is correlated, with any shells just under it, and the rest is frozen. It isn't extrapolated to a complete basis.", "thermal_terms": "An ideal gas at 1 bar, of rigid rotors with PBE0-D3(BJ)'s unscaled harmonic vibrations. The entropy of modes under about 100 cm⁻¹ is damped by Grimme's formula. Only one conformer counts, so entropies and free energies of floppy molecules are rough. All the methods share these terms, and the spin–orbit shift.", "charges_and_bond_orders": "Intrinsic charges and spin populations come from the DFT code's own form of intrinsic atomic orbitals, and bond orders are Wiberg–Mayer indices in similar orbitals.", "spin_orbit_coupling": "Only degenerate radicals' first-order lowering is counted, from their PBE0 orbitals, or for a free atom from the DFT code's built-in PBE atom."}, "check_against_measurements": "This kind of step is unchecked, as the check had no such case. On 16 measured enthalpies of reductive elimination (of H2, CH4, SiH4 or a halogen, mostly from groups 13 and 14), ωB97M-V is off by a mean of 11 kJ/mol (3.7%), and passes the marks that were set beforehand.", "check_of_the_search": "Of 139 random reactions that were searched again, with 2.5 times the effort and other random starts, 0 of 263 species and 2 of 32 saddles came out over 4 kJ/mol lower. The largest fall in a barrier was 41 kJ/mol (13%). The reaction enthalpies moved by a mean of 0.1 kJ/mol (0.04%). That leaves out 1 whose repeat hadn't ended.", "products_less_reactants": {"enthalpy_at_298_K_kJ_per_mol": {"ωB97M-V": 188.8, "PBE0-D3(BJ)": 186.7, "r²SCAN-D4": 186.7, "ωB97M(2)": 181.7, "CCSD(T)": 188.2}, "agreement": "The 5 values agree on its sign. They span 7 kJ/mol, or 4% of ωB97M-V's.", "its_parts_kJ_per_mol": {"ωB97M-V electronic energy": 204.5, "spin–orbit shift": 0.0, "PBE0-D3(BJ) zero-point energy": -19.1, "heating to 298 K": 3.4}, "PBE0-D3(BJ)_entropy_at_298_K_J_per_mol_K": 160, "ωB97M-V_Gibbs_energy_at_1_bar_kJ_per_mol": {"298 K": 141, "500 K": 109, "700 K": 77}, "D3(BJ)_dispersion's_part_of_PBE0's_value_kJ_per_mol": 6.5}, "barrier": {"path": "One step, in the reactant's spin, in which a hydrogen moves from the ligand's β carbon to the centre, through a four-membered ring. No other mechanism was searched, and one may be faster.", "search": "It's the lowest found in 16 tries with the learned potential OrbMol-v2, refined in PBE0-D3(BJ). Only the potential's own saddle, which lies close by, was followed downhill to both sides.", "check_against_measurements": "This reaction counts as unchecked, as the check had too few cases like it. A check on 9 measured activation energies (of β-hydride elimination from alkyls of B, Al and Ga, and of the decay of SiH4, Si2H6 and GeH4) missed its marks, as only 5 gave a saddle in PBE0. With ωB97M-V added for such saddles, 9 of the same cases give one, and ωB97M-V is off by a mean of 10 kJ/mol (6.3%), and most on Si2H6, whose saddle lies under its products. Its changes between like molecules are 83% off, and too few are clear for a verdict.", "notes": ["In enthalpy the saddle lies below the separate products, so parting those takes more than this barrier."], "from_the_separate_reactants_to_the_saddle_without_tunnelling": {"enthalpy_at_298_K_kJ_per_mol": {"ωB97M-V": 186.5, "PBE0-D3(BJ)": 178.5, "r²SCAN-D4": 172.1, "ωB97M(2)": 184.8, "CCSD(T)": 190.8}, "agreement": "The 5 values agree on its sign. They span 19 kJ/mol, or 10% of ωB97M-V's.", "its_parts_kJ_per_mol": {"ωB97M-V electronic energy": 200.7, "spin–orbit shift": 0.0, "PBE0-D3(BJ) zero-point energy": -14.6, "heating to 298 K": 0.4}, "PBE0-D3(BJ)_entropy_at_298_K_J_per_mol_K": 11, "ωB97M-V_Gibbs_energy_at_1_bar_kJ_per_mol": {"298 K": 183, "500 K": 181, "700 K": 180}, "D3(BJ)_dispersion's_part_of_PBE0's_value_kJ_per_mol": -0.5}, "saddle_in_PBE0-D3(BJ)": {"imaginary_wavenumber_cm⁻¹": 404, "breaking": [{"bond": "C–H", "length_Å": 1.879, "order": 0.15}, {"bond": "Al–O", "length_Å": 2.053, "order": 0.29}], "forming": [{"bond": "Al–H", "length_Å": 1.658, "order": 0.65}], "moving_hydrogen's_intrinsic_charge_e": -0.25, "centre's_intrinsic_charge_e": 1.04, "atoms_Å": "Al 0.000 0.000 0.000; C 0.160 -1.862 -0.553; H 1.179 -2.233 -0.408; H -0.499 -2.505 0.037; H -0.102 -2.009 -1.604; C 0.617 0.730 1.699; H 0.566 1.821 1.727; H 1.652 0.439 1.902; H 0.012 0.357 2.530; O 0.960 1.091 -1.450; C -0.019 1.635 -1.876; O -0.683 2.318 -2.526; H -1.250 0.832 -0.704"}}, "rates": {"method": "Transition-state theory for this one path, with no tunnelling or recrossing. It's capped where the step or its reverse would outrun the collisions of hard spheres 5 Å across. It's the forward rate alone, in the high-pressure limit, so a small molecule at a reactor's pressure can be far slower, and a surface far faster. The rates aren't checked against measurements, and an error of 10 kJ/mol changes one 8-fold at 300 °C. The methods share their entropies, whose error can be tenfold too, and isn't in the spread.", "200 °C": {"log10_of_the_rate_per_s": {"ωB97M-V": -7.1, "PBE0-D3(BJ)": -6.2, "r²SCAN-D4": -5.5, "ωB97M(2)": -6.9, "CCSD(T)": -7.5}, "spread_across_methods_in_powers_of_ten": 2.1, "in_ωB97M-V": {"set_by": "the saddle", "ΔH_kJ_per_mol": 187, "log10_of_the_prefactor_of_exp(−ΔH/RT)_per_s": 13.5}}, "300 °C": {"log10_of_the_rate_per_s": {"ωB97M-V": -3.4, "PBE0-D3(BJ)": -2.7, "r²SCAN-D4": -2.1, "ωB97M(2)": -3.3, "CCSD(T)": -3.8}, "spread_across_methods_in_powers_of_ten": 1.7, "in_ωB97M-V": {"set_by": "the saddle", "ΔH_kJ_per_mol": 186, "log10_of_the_prefactor_of_exp(−ΔH/RT)_per_s": 13.6}}, "400 °C": {"log10_of_the_rate_per_s": {"ωB97M-V": -0.8, "PBE0-D3(BJ)": -0.2, "r²SCAN-D4": 0.3, "ωB97M(2)": -0.7, "CCSD(T)": -1.2}, "spread_across_methods_in_powers_of_ten": 1.5, "in_ωB97M-V": {"set_by": "the saddle", "ΔH_kJ_per_mol": 186, "log10_of_the_prefactor_of_exp(−ΔH/RT)_per_s": 13.6}}}, "species": [{"species": "AlMe2(O2CH)", "name": "(formato)dimethylaluminium", "formula": "C3H7AlO2", "spin": "singlet", "starts_relaxed": {"by the learned potential": 24, "by DFT, until clearly higher": 1}, "in_PBE0-D3(BJ)": {"bonds_to_the_centre": [{"ligand": "Me", "count": 2, "distances_Å": {"Al–C": 1.944}, "bond_order": 0.82, "relaxed_force_constant_N_per_m": 238, "ligand's_intrinsic_charge_e": -0.39}, {"ligand": "O2CH", "count": 1, "binds": "by 2 of its 2 possible donor atoms", "distances_Å": {"Al–O": [1.936, 1.936]}, "sum_of_those_bonds'_orders": 0.77, "ligand's_intrinsic_charge_e": -0.49}], "angles_degrees": {"C–Al–C": [126], "C–Al–O": [112], "O–Al–O": [68]}, "centre's_charge_e": {"intrinsic": 1.27, "Bader": 2.39}, "dipole_moment_D": 1.04, "highest_filled_level_eV": -7.69, "orbital_gap_eV": 6.88, "zero_point_energy_kJ_per_mol": 251.9, "entropy_at_298_K_J_per_mol_K": 370, "strongest_harmonic_infrared_bands_[cm⁻¹,km/mol]": [[736, 311], [1226, 64], [1433, 101], [1622, 303], [3112, 57]], "atoms_Å": "Al 0.000 0.000 0.000; C -0.160 -1.922 -0.244; H 0.783 -2.430 -0.024; H -0.912 -2.348 0.426; H -0.444 -2.186 -1.265; C 0.483 0.913 1.646; H 0.505 1.999 1.528; H 1.470 0.601 1.998; H -0.225 0.685 2.449; O 0.753 0.868 -1.558; C -0.411 1.291 -1.797; O -1.339 0.973 -1.004; H -0.612 1.918 -2.670"}}, {"species": "AlHMe2", "name": "hydridodimethylaluminium (DMAH)", "formula": "C2H7Al", "spin": "singlet", "starts_relaxed": {"by the learned potential": 16, "by DFT, until clearly higher": 1}, "in_PBE0-D3(BJ)": {"bonds_to_the_centre": [{"ligand": "H", "count": 1, "distances_Å": {"Al–H": 1.593}, "bond_order": 0.9, "relaxed_force_constant_N_per_m": 203, "ligand's_intrinsic_charge_e": -0.25}, {"ligand": "Me", "count": 2, "distances_Å": {"Al–C": 1.953}, "bond_order": 0.84, "relaxed_force_constant_N_per_m": 229, "ligand's_intrinsic_charge_e": -0.39}], "angles_degrees": {"C–Al–C": [121], "C–Al–H": [119, 120]}, "centre's_charge_e": {"intrinsic": 1.03, "Bader": 2.27}, "dipole_moment_D": 0.67, "highest_filled_level_eV": -7.76, "orbital_gap_eV": 6.87, "zero_point_energy_kJ_per_mol": 201.6, "entropy_at_298_K_J_per_mol_K": 316, "strongest_harmonic_infrared_bands_[cm⁻¹,km/mol]": [[710, 130], [740, 80], [776, 264], [1216, 54], [1884, 245]], "atoms_Å": "Al 0.000 0.000 0.000; H -1.112 -0.915 -0.681; C -0.494 1.126 1.518; H -1.527 1.475 1.458; H 0.158 1.996 1.629; H -0.413 0.551 2.447; C 1.837 -0.031 -0.665; H 2.546 -0.225 0.146; H 2.001 -0.779 -1.443; H 2.112 0.944 -1.080"}}, {"species": "CO2", "name": "carbon dioxide", "formula": "CO2", "smiles": "O=C=O", "spin": "singlet"}], "run_times": ["search over shapes, conformers and spins, with the learned potential OrbMol-v2, 3 runs (3 to 13 atoms): 7 to 69 s each on 4 vCPUs (AMD EPYC).", "PBE0-D3(BJ) relaxations and vibrations, in the DFT code, 3 runs (3 to 13 atoms): 19 to 125 s each on 4 vCPUs (AMD EPYC).", "single points in four functionals, with PBE0's charges and bond orders, in the DFT code, 4 runs (3 to 13 atoms): 18 to 101 s each on 4 vCPUs (AMD EPYC).", "CCSD(T) in a triple-zeta basis, and MP2 in a quadruple-zeta one, in the DFT code, 2 runs (13 atoms): 51 to 57 s each on 16 vCPUs (AMD EPYC).", "CCSD(T) in a triple-zeta basis, and MP2 in a quadruple-zeta one, in the DFT code (10 atoms): 8 s on 8 vCPUs (AMD EPYC).", "CCSD(T) in a triple-zeta basis, and MP2 in a quadruple-zeta one, in the DFT code (3 atoms): 6 s on 4 vCPUs (AMD EPYC).", "search for the saddle point, with the learned potential OrbMol-v2 (13 atoms): 126 s on 4 vCPUs (Intel Xeon).", "PBE0-D3(BJ) saddle search and vibrations, in the DFT code (13 atoms): 76 s on 4 vCPUs (AMD EPYC)."]}